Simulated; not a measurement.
{"formula": "Rb4P21I", "space_group": "Cmcm", "property": "surface energy and band edges", "of": {"face": "(0 1 0)", "terminations": ["I, with 4 Rb at 1.20 Å beneath it as cut", "P, with 4 P at 0.22 Å and 2 P at 1.41 Å beneath it as cut"]}, "method": {"name": "r²SCAN+rVV10 on a slab", "program": "dft"}, "notes": ["The cut isn't flat, but goes round some atoms.", "The cut breaks 9.3 Rb–P (3.31 to 3.74 Å) and 0.9 Rb–I (3.73 Å) bonds per nm², for the two new faces together.", "The slab's two sides differ, so its energy and stress are their means, and any pair of numbers is in the order of the terminations.", "The slab is bare and stoichiometric. A learned potential (PET-OMat) chose its cut.", "The values leave out spin–orbit coupling.", "The remaining notes are on the crystal's structure and ground state.", "The gap in r²SCAN+rVV10 is typically 20 to 30% too narrow, by our tests."], "caution": "Some of these results are doubtful; see the notes after them.", "values": {"mean_surface_energy_J_per_m2": null, "ionisation_energy_eV": null, "electron_affinity_eV": null}, "structure": {"cell": {"a": 22.008, "b": 13.211, "c": 9.796}, "sites": [["Rb", "8e", 0.1204, 0, 0], ["Rb", "8g", 0.0846, 0.3351, 0.25], ["P", "4c", 0, 0.5423, 0.25], ["P", "8f", 0, 0.3512, 0.5858], ["P", "8g", 0.1728, 0.5562, 0.25], ["P", "8g", 0.2202, 0.223, 0.25], ["P", "8g", 0.2301, 0.061, 0.25], ["P", "16h", 0.0743, 0.2427, 0.6345], ["P", "16h", 0.1506, 0.3398, 0.5752], ["P", "16h", 0.2211, 0.2192, 0.5841], ["I", "4c", 0, 0.0906, 0.25]], "relaxed_in": "r²SCAN+rVV10", "starting_structure": "a measured one from the Crystallography Open Database", "slab": {"atoms": 156, "thickness_A": 19.8, "surface_cell": {"a": 9.8, "b": 22.01, "gamma": 90.0}}}, "ground_state": {"method": "r²SCAN+rVV10", "program": "dft", "energy_above_hull_meV_per_atom": 0, "magnetic_order": "none"}, "notes_on_the_results": {"notes": ["As cut, the slab seems to have an electric field inside, from a polar cut or from charge that passes between its sides, and it wasn't relaxed. Another termination of this face needn't have one. Such a field tilts a slab's levels, and makes its energy depend on its thickness. So its figures are unreliable, and none is given as a value."], "on_the_method": {"known_error": "None applies, since it gives no value."}}, "run_times": {"this_property": ["The learned potential PET-OMat, first guess at the structure, which DFT may not use (52 atoms): 14 s on 4 vCPUs (AMD EPYC).", "The learned potential PET-OMat, screening and relaxations of candidate slabs, 4 runs: from 2.5 min (at most 128 atoms, 1 face) to 5.7 min (at most 128 atoms, 9 faces) on 16 vCPUs, summing to 18 min.", "r²SCAN+rVV10 relaxation in a fixed cell, 7 runs (cell with vacuum): from 58 s (52 atoms, 4 k-points, 9 steps) to 5.1 min (156 atoms, 9 k-points, 7 steps) on 16 vCPUs (Intel Xeon), summing to 17 min.", "r²SCAN+rVV10 single point, 18 runs: from 19 s (52 atoms, 12 k-points) to 8.0 min (156 atoms, 25 k-points, cell with vacuum) on 16 vCPUs (Intel Xeon), summing to 42 min.", "r²SCAN+rVV10 single point with band energies, 5 runs: from 19 s (52 atoms, 9 k-points, bands at 1 k-point) to 11 min (156 atoms, 25 k-points, bands at 14 k-points, cell with vacuum) on 16 vCPUs (Intel Xeon), summing to 19 min.", "HSE06 single point with band energies (52 atoms, 4 k-points, bands at 1 k-point): 33 s on 32 vCPUs (Intel Xeon).", "HSE06 single point, 3 runs (cell with vacuum): from 70 s (52 atoms, 2 k-points) to 11 min (104 atoms, 4 k-points) on 16 vCPUs (Intel Xeon), summing to 17 min.", "Together these used 31 vCPU-hours.", "These runs were for 5 cuts of its faces together."]}}